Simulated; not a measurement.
{"series": "Loss of Cl from CClₙF₄₋ₙ as a radical, in the gas", "what_changes": "the number of Cl ligands, n", "about": "These values are gathered from the members' own records, and the series may have further members that aren't given here. A pair of members is compared in the methods that have both. The methods disagree on it if two put it in opposite orders, each by more than any stated margin, and it's otherwise too close to tell if one is within that margin. Signs are counted likewise. A percentage is null where the mean size is within the margin. Agreement between methods doesn't show that they're right.", "quantities": [{"quantity": "the reaction's enthalpy at 298 K, in kJ/mol", "methods_and_checks": ["Single points, in Gaussian bases, on PBE0-D3(BJ) structures, with shared vibrational and spin–orbit terms. CCSD(T) is in a triple-zeta basis, with MP2's correction to quadruple zeta. A member may never have been made. The check that follows covers only the members that are marked as within it. On 36 measured main-group bond enthalpies (nearly all to H, halogens or alkyls, and none of them to Ga or In), ωB97M-V is off by a mean of 10 kJ/mol (3.1%), and passes the marks that were set beforehand."], "members": [{"member": "CF3Cl", "note": "It's within the check.", "ωB97M-V": 369.1, "PBE0-D3(BJ)": 354.0, "r²SCAN-D4": 350.5, "ωB97M(2)": 362.8, "CCSD(T)": 356.9}, {"member": "CF2Cl2", "note": "It's within the check.", "ωB97M-V": 343.9, "PBE0-D3(BJ)": 329.3, "r²SCAN-D4": 324.8, "ωB97M(2)": 339.8, "CCSD(T)": 333.9}, {"member": "CFCl3", "note": "It's within the check.", "ωB97M-V": 317.2, "PBE0-D3(BJ)": 302.5, "r²SCAN-D4": 296.8, "ωB97M(2)": 314.9, "CCSD(T)": 309.3}, {"member": "CCl4", "note": "It's within the check.", "ωB97M-V": 286.8, "PBE0-D3(BJ)": 271.6, "r²SCAN-D4": 264.8, "ωB97M(2)": 286.4, "CCSD(T)": 281.4}], "agreement": {"margin": 4.0, "all methods": {"on_each_member's_sign": {"agree": 4, "disagree": 0}, "on_each_pair's_order": {"agree": 6, "disagree": 0}}, "PBE0-D3(BJ) against ωB97M-V": {"on_each_member's_sign": {"agree": 4, "disagree": 0}, "on_each_pair's_order": {"agree": 6, "disagree": 0}, "mean_difference": -14.9, "mean_absolute_difference_as_percent_of_the_mean_size": 4.5, "mean_absolute_difference_in_changes_between_members_as_percent_of_their_mean_size": 0.8}, "r²SCAN-D4 against ωB97M-V": {"on_each_member's_sign": {"agree": 4, "disagree": 0}, "on_each_pair's_order": {"agree": 6, "disagree": 0}, "mean_difference": -20.0, "mean_absolute_difference_as_percent_of_the_mean_size": 6.1, "mean_absolute_difference_in_changes_between_members_as_percent_of_their_mean_size": 4.2}, "ωB97M(2) against ωB97M-V": {"on_each_member's_sign": {"agree": 4, "disagree": 0}, "on_each_pair's_order": {"agree": 6, "disagree": 0}, "mean_difference": -3.28, "mean_absolute_difference_as_percent_of_the_mean_size": 1.0, "mean_absolute_difference_in_changes_between_members_as_percent_of_their_mean_size": 7.1}, "CCSD(T) against ωB97M-V": {"on_each_member's_sign": {"agree": 4, "disagree": 0}, "on_each_pair's_order": {"agree": 6, "disagree": 0}, "mean_difference": -8.88, "mean_absolute_difference_as_percent_of_the_mean_size": 2.7, "mean_absolute_difference_in_changes_between_members_as_percent_of_their_mean_size": 8.2}}}, {"quantity": "the length of the bond that breaks, in Å", "methods_and_checks": ["Relaxed in PBE0-D3(BJ), in the DFT code. On 33 measured gas-phase bond lengths, PBE0-D3(BJ) is off by a mean of 0.009 Å (0.5%), and passes the marks that were set beforehand."], "members": [{"member": "CF3Cl", "PBE0-D3(BJ)": 1.755}, {"member": "CF2Cl2", "PBE0-D3(BJ)": 1.758}, {"member": "CFCl3", "PBE0-D3(BJ)": 1.76}, {"member": "CCl4", "PBE0-D3(BJ)": 1.763}]}]}